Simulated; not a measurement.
{"formula": "Li4VI6F", "space_group": "Cm", "property": "magnetic ground state among collinear orders", "method": {"name": "r²SCAN+U+rVV10 (U = 1 eV on V)", "program": "dft", "known_error": "On oxides and halides with a U in our tests, it told rightly whether a magnet has a net moment or is an antiferromagnet in 158 of 184, missed measured ordered moments by 0.3 μB on average, and gave an order to 10 of 11 that really have none. Its competing phases and elements may have used any of our builds. Put on one zero, their energies agreed within 0.13 meV per atom in nine of ten, but about one magnetic run in fifty ended in another state."}, "notes": ["The moments are spins alone, and a site's is that within a sphere whose radius is about 0.4 of its atom's shortest bond.", "A label such as I2 counts that element's sites, in the structure's order.", "The values with spin–orbit coupling rest on a further run, with no atom moved and the spins started along c. All the others leave it out.", "In our tests on five chlorides and bromides, the gap in r²SCAN with a U was up to 1.5 eV too narrow. We have tested no fluoride, whose gap may be several eV too narrow.", "With spin–orbit coupling a gap in r²SCAN+U+rVV10 is usually too narrow, so it needn't be nearer the real one than the gap without.", "With a U, an order of the d orbitals can distort a crystal far more than it really does."], "caution": "Some of these results are doubtful; see the notes after them.", "structure": {"cell": {"a": 13.402, "b": 8.089, "c": 7.874, "beta": 124.89}, "sites": [["Li", "2a", 0, 0, 0], ["Li", "2a", 0.1813, 0, 0.9131], ["Li", "4b", 0.2596, 0.1831, 0.3144], ["V", "2a", 0.4362, 0, 0.9144], ["I", "2a", 0.1923, 0, 0.5676], ["I", "2a", 0.6693, 0, 0.2676], ["I", "4b", 0.3767, 0.2485, 0.0899], ["I", "4b", 0.4852, 0.2408, 0.7181], ["F", "2a", 0.1743, 0, 0.1421]], "relaxed_in": "r²SCAN+U+rVV10 (U = 1 eV on V)", "starting_structure": "a calculated one, made by putting other elements into a structure from the Materials Project or the Crystallography Open Database and relaxing it with the learned potential PET-OMat"}, "values": {"magnetic_order": "antiferromagnetic", "kind_of_order_is_decided_in_this_method": false, "net_moment_μB_per_formula_unit": 0.0, "site_moments_μB": {"V": [2.0, -2.0], "I2": [0.03, -0.03]}, "with_spin_orbit": {"sizes_of_spin_moments_μB": {"V": 2.01}}, "without_it_on_the_same_k_points": {"sizes_of_spin_moments_μB": {"V": 2.0}}, "list_of_orders": [{"order": "the ground state's order (spins opposed in half of the V–V pairs at 7.83 Å and all at 7.87 Å)", "energy_meV_per_magnetic_atom": -0.5}, {"order": "spins opposed in half of the V–V pairs at 7.83 Å and none at 7.87 Å", "energy_meV_per_magnetic_atom": -0.3}, {"order": "spins opposed in none of the V–V pairs at 7.83 Å and all at 7.87 Å", "energy_meV_per_magnetic_atom": -0.1}, {"order": "parallel spins", "energy_meV_per_magnetic_atom": 0}, {"order": "spins opposed in all of the V–V pairs at 7.83 Å and all at 7.87 Å", "energy_meV_per_magnetic_atom": 0.3}]}, "ground_state": {"method": "r²SCAN+U+rVV10", "program": "dft", "energy_above_hull_meV_per_atom": 69}, "notes_on_the_results": {"notes": ["By their coarse meshes of k-points, the list's energies can be several meV off.", "The crystal's relaxation began in space group F-43m with 12 atoms in the primitive cell, and didn't keep that symmetry.", "The magnetic order is undecided, since the lowest states are too close to rank with confidence. One of them has a net moment of 2.0 μB per formula unit, and the values are for another. Spins are opposed in half of the V–V pairs at 7.83 Å and in all at 7.87 Å. The spins form alternating (−1 1 1) layers, 5.6 Å apart. In the usual cubic axes of the undistorted crystal, they are (100) layers. With its spins parallel, the net moment is 2.00 μB per formula unit, which counts the spin outside the spheres too. The spins lie 7.8 Å or more apart and hardly couple, so they would be paramagnetic at all but the lowest temperatures.", "This is the lowest state found from seven collinear starts. The list's distances and energies, per V, are from rougher runs with fewer k-points, on the structure relaxed from parallel spins. With the full k-points, and relaxed only where that promised a gain, this state lies 0.5 meV per V below parallel spins. Relaxing this order promised next to no gain, so its structure is the one to which the parallel start relaxed. The gap depends on the order: in r²SCAN+U+rVV10 and on the same k-points, another state, with a net moment of 2.0 μB per formula unit, has a gap that is 0.06 eV narrower. The list leaves out further states, from +0.6 up.", "The electrons with a U may settle in several states, and this is the lowest that a search found in this cell. The orbitals with a U have less symmetry than the starting structure, and the atoms were free to follow. A run that starts from free atoms' orbitals, with high parallel spins, ends instead in a metal. That lies 27 meV per atom above the lowest state that a search of the orbitals finds, with both on a starting guess that a learned potential had relaxed and DFT hadn't.", "The ground state's band edges weren't searched for again with spin–orbit coupling, so its gap with that may be too wide."]}}